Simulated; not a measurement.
{"formula": "Cu5ZnGa2", "space_group": "P4/mmm", "property": "Bader charges", "method": {"name": "r²SCAN, with Bader's analysis of the density", "program": "our DFT code", "known_error": "In our tests on over 100 crystals, our DFT code's and VASP's mean charges of an element differed by 0.01 e in the median, and by about 0.3 e at most, in perchlorates, where our DFT code's match a calculation with all the electrons."}, "notes": ["Sites are numbered by element in the order of the structure's list, and are given only where an element's atoms differ by 0.05 e or more.", "A Bader charge is not an oxidation state: in a salt it's usually smaller, and in an alloy it also counts how the atoms share the space.", "Our own script averages the atoms' charges, and gives any maximum of the density on a bond between two like atoms of a non-metal or metalloid to those atoms.", "Electrons between the atoms, as in an electride, count as an atom's unless the density has a maximum there."], "structure": {"cell": {"a": 4.133, "c": 5.833}, "sites": [["Cu", "1a", 0, 0, 0], ["Cu", "4i", 0, 0.5, 0.2473], ["Zn", "1d", 0.5, 0.5, 0.5], ["Ga", "1b", 0, 0, 0.5], ["Ga", "1c", 0.5, 0.5, 0]], "relaxed_in": "r²SCAN", "starting_structure": "a calculated one from the Open Quantum Materials Database"}, "values": {"mean_charges_e": {"Cu": -0.12, "Zn": 0.23, "Ga": 0.18}, "charges_of_unlike_sites_e": {"Cu1": -0.01, "Cu2": -0.14}, "mean_basin_volumes_Å3": {"Cu": 12.2, "Zn": 11.9, "Ga": 13.3}}, "ground_state": {"method": "r²SCAN", "program": "our DFT code", "energy_above_hull_meV_per_atom": 32, "magnetic_order": "none"}, "run_times": {"this_property": ["Our DFT code, r²SCAN single point with Bader charges (8 atoms, 864 k-points): 28 s on 4 vCPUs (AMD EPYC)."]}}